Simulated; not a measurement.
{"formula": "Ag2Ga2SeS3", "space_group": "C2", "property": "Seebeck coefficient against doping and temperature", "of": {"carriers": "electrons"}, "method": {"name": "Boltzmann equation at a constant relaxation time, on r²SCAN's bands with spin–orbit coupling", "program": "The DFT code and BoltzTraP2 26.3.1"}, "notes": ["BoltzTraP2 interpolated the bands from 298 k-points that symmetry leaves distinct, and misses further points near the edges by about 1 meV.", "Each mass is that of one parabolic band with as many electrons and the same conductivity or Seebeck coefficient.", "The values without an axis are for grains of all orientations side by side. In so low a symmetry the axes are the conductivity's principal ones, which are found anew at each doping and temperature.", "While one sign of carrier conducts, the coefficient depends on how the relaxation time changes with energy, and not on its length. The second set of values has scattering in proportion to the density of states, which in doped crystals missed measurements by more, nearly always falling short, and sometimes had the wrong sign.", "The highest power factor is sought among the dopings of 10¹⁷ to 10²¹ per cm³ that give the coefficient the carriers' own sign, and leave the Fermi level within 0.5 eV of the gap.", "Doping only moves the Fermi level in the static crystal's bands, which is crude at 10²¹ per cm³. Phonon drag and polarons are left out, and whether the crystal can be so doped or so heated isn't calculated.", "The remaining notes are on the crystal's structure and ground state.", "r²SCAN puts Cu's and Ag's filled d levels too high, so such a compound's gap is typically 0.6 to 1.1 eV too narrow, and can close."], "caution": "Some of these results are doubtful; see the notes after them.", "structure": {"cell": {"a": 11.988, "b": 5.763, "c": 5.877, "beta": 118.54}, "sites": [["Ag", "4c", 0.135, 0, 0.871], ["Ga", "4c", 0.126, 0.4825, 0.3803], ["Se", "2a", 0, 0.7101, 0], ["S", "2b", 0, 0.2732, 0.5], ["S", "4c", 0.249, 0.2322, 0.2919]], "relaxed_in": "r²SCAN", "starting_structure": "a calculated one from the Materials Project"}, "values": {"net_doping_per_cm3": [1e+18, 1e+19, 1e+20, 1e+21], "seebeck_coefficient_microvolt_per_K": {"300 K": [-264, -101, -27, null], "600 K": [-355, -172, -55, null], "900 K": [-412, -222, -81, null]}, "seebeck_coefficient_with_scattering_by_density_of_states_microvolt_per_K": {"300 K": [-213, -64, -7, null], "600 K": [-298, -120, -17, null], "900 K": [-350, -163, -30, null]}, "seebeck_coefficient_by_axis_microvolt_per_K": {"best conducting": {"300 K": [-263, -100, -27, null], "600 K": [-354, -171, -54, null], "900 K": [-411, -221, -80, null]}, "second": {"300 K": [-264, -101, -27, null], "600 K": [-355, -172, -55, null], "900 K": [-412, -222, -81, null]}, "third": {"300 K": [-264, -101, -28, null], "600 K": [-356, -172, -55, null], "900 K": [-412, -223, -81, null]}}, "conductivity_over_relaxation_time_1e18_per_ohm_m_s": {"300 K": [0.16, 1.5, 11, null], "600 K": [0.15, 1.4, 11, null], "900 K": [0.14, 1.3, 10, null]}, "conductivity_over_relaxation_time_by_axis_1e18_per_ohm_m_s": {"best conducting": {"300 K": [0.17, 1.6, 12, null], "600 K": [0.16, 1.5, 11, null], "900 K": [0.15, 1.4, 11, null]}, "second": {"300 K": [0.16, 1.5, 11, null], "600 K": [0.15, 1.4, 11, null], "900 K": [0.14, 1.3, 10, null]}, "third": {"300 K": [0.15, 1.4, 11, null], "600 K": [0.14, 1.4, 10, null], "900 K": [0.13, 1.3, 10, null]}}, "undoped_seebeck_coefficient_microvolt_per_K": {"900 K": -618}, "undoped_seebeck_coefficient_with_scattering_by_density_of_states_microvolt_per_K": {"900 K": -746}, "undoped_seebeck_coefficient_by_axis_microvolt_per_K": {"best conducting": {"900 K": -592}, "second": {"900 K": -620}, "third": {"900 K": -647}}, "undoped_conductivity_over_relaxation_time_1e18_per_ohm_m_s": {"900 K": 0.0015}, "undoped_conductivity_over_relaxation_time_by_axis_1e18_per_ohm_m_s": {"best conducting": {"900 K": 0.0016}, "second": {"900 K": 0.0014}, "third": {"900 K": 0.0014}}, "undoped_carriers_of_each_sign_per_cm3": {"900 K": 9500000000000000.0}, "fermi_level_above_the_conduction_band_bottom_eV": {"300 K": [-0.01, 0.09, 0.38, null], "600 K": [-0.08, 0.07, 0.37, null], "900 K": [-0.18, 0.02, 0.36, null]}, "conductivity_mass_in_electron_masses": {"300 K": [0.17, 0.19, 0.26, null], "600 K": [0.19, 0.2, 0.26, null], "900 K": [0.2, 0.21, 0.27, null]}, "seebeck_mass_in_electron_masses": {"300 K": [0.16, 0.17, 0.2, null], "600 K": [0.17, 0.17, 0.2, null], "900 K": [0.18, 0.18, 0.2, null]}, "highest_power_factor_over_relaxation_time_1e10_W_per_m_K2_s": {"300 K": 1.6, "600 K": 4.4, "900 K": 7.8}, "doping_at_that_power_factor_per_cm3": {"300 K": 6e+18, "600 K": 2e+19, "900 K": 3e+19}, "seebeck_coefficient_at_that_power_factor_microvolt_per_K": {"300 K": -135, "600 K": -136, "900 K": -136}, "gap_of_these_bands_eV": 1.38}, "ground_state": {"method": "r²SCAN", "program": "dft", "energy_above_hull_meV_per_atom": 3, "magnetic_order": "none"}, "notes_on_the_results": {"notes": ["The bands have a gap of 1.38 eV, against a gap of 1.39 eV without spin–orbit coupling.", "Within 0.3 eV of their bottom, the conduction bands have minima at Γ (one valley).", "The undoped values hang on the gap, and the coefficient above all on the assumption that electrons and holes have the same relaxation time. At 900 K they hold only for a perfect crystal, since a real one's defects can outnumber so few carriers. At 900 K the coefficient can be tens of μV/K off, since the sums count no state over 18 kT from the Fermi level. At 300 and 600 K the gap is too wide for the sums to give them.", "A null Seebeck coefficient at one doping is where the Fermi level would lie over 0.5 eV beyond the gap, which wasn't calculated."], "on_the_method": {"known_error": "In our only tests with gaps over 1 eV in r²SCAN, on three oxides and TiCoSb, whose gaps reach 2.2 eV, it fell short of all 14 measured coefficients, typically by a third."}}, "run_times": {"this_property": ["r²SCAN+SOC single point with band energies, 4 runs (8 atoms, 60 k-points): from 10 s (bands at 5 k-points) to 52 s (bands at 72 k-points) on 16 vCPUs (AMD EPYC), summing to 2.1 min.", "BoltzTraP2, band interpolation and Boltzmann transport (8 atoms, 12 bands, 298 irreducible k-points): 33 s on 4 vCPUs (AMD EPYC).", "BoltzTraP2, band interpolation and search for valleys (8 atoms, 12 bands, 298 irreducible k-points): 26 s on 4 vCPUs (AMD EPYC).", "Together these used 38 vCPU-minutes."]}}